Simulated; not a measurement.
{"formula": "CuTa2O6", "space_group": "Pmmm", "property": "relaxed structure and formation energy", "method": {"name": "r²SCAN", "program": "dft", "known_error": "On oxides and halides in our tests, it missed measured formation enthalpies by 0.07 eV per atom and volumes by 1% on average. Its competing phases and elements may have used any of our builds. Put on one zero, their energies agreed within 0.13 meV per atom in nine of ten, but about one magnetic run in fifty ended in another state."}, "notes": ["A learned potential took the relaxation's first steps, and DFT finished it. No distortion of lower symmetry was looked for, except any that an order of spins or orbitals brings, so the crystal may be unstable against one.", "The values with spin–orbit coupling rest on a further run, with no atom moved and the spins started along c. All the others leave it out.", "The hull is built from a list of measured and predicted phases of these elements, in the same method. Most of those were relaxed by a learned potential and then loosely by DFT, which in a few left the potential's cell as it was.", "In our tests the cohesive energies of 22 transition metals missed by 0.4 eV per atom on average, and a compound carries its elements' errors in proportion.", "A label such as Cu1 counts that element's sites, in the structure's order.", "The formation energy is relative to fcc Cu, bcc Ta and O₂ molecules.", "r²SCAN can choose the wrong magnetic order, or give one to a crystal that really has none."], "caution": "Some of these results are doubtful; see the notes after them.", "values": {"formation_energy_eV_per_atom": -2.573, "energy_above_hull_meV_per_atom": 2, "cohesive_energy_eV_per_atom": 6.67, "band_gap_eV": 1.02, "gap_is_direct": false, "least_direct_gap_eV": 1.23, "density_g_per_cm3": 8.15, "volume_Å3_per_atom": 11.8, "magnetic_order": "ferrimagnetic", "kind_of_order_is_decided_in_this_method": false, "net_moment_μB_per_formula_unit": 0.0, "formation_energy_with_spin_orbit_eV_per_atom": -2.569, "band_gap_with_spin_orbit_eV": 1.02, "dimensions_of_bonding": 3, "is_polar": false, "nearest_neighbours_Å": {"Ta–O": 1.91, "Cu–O": 1.95}, "neighbours": {"Cu1": "8 O (4 at 1.97 and 4 at 2.71 Å) [CuO₄ square]", "Cu2 and Cu3": "8 O (4 at 1.95 to 1.97 and 4 at 2.76 to 2.79 Å) [CuO₄ square; more O from 3.19 Å]", "Cu4": "8 O (4 at 1.97 and 4 at 2.84 Å) [CuO₄ square; 4 more O at 3.18 Å]", "Ta": "6 O at 1.91 to 2.04 Å [TaO₆ octahedron, angles 84 to 94°]", "O1, O3 and O5": "2 Cu (1 at 1.97 and 1 at 2.71 to 2.79 Å) and 2 Ta at 2.02 to 2.04 Å", "O2": "2 Ta at 1.92 Å (150° apart) and 1 Cu at 2.84 Å", "O4": "2 Ta at 1.91 Å (148° apart)", "O6": "1 Cu at 1.95 Å and 2 Ta at 2.00 Å"}, "shortest_distances_of_other_pairs_Å": {"Cu–Ta": 3.24, "Ta–Ta": 3.68, "Cu–Cu": 3.74}, "lowest_mixture_of_other_formulas": [{"formula": "Ta2O5", "space_group": "C2/c", "share_of_atoms": 0.778, "formation_energy_eV_per_atom": -3.09, "structure_is_by_analogy": true}, {"formula": "CuO", "space_group": "C2/c", "share_of_atoms": 0.222, "formation_energy_eV_per_atom": -0.771, "structure_is_from": "the Materials Project"}], "energy_above_that_mixture_meV_per_atom": 2}, "measured": ["Measured on CuTa2O6 (phase not stated): band gap 2.4 eV (approximate).", "Measured on CuTa2O6 (phase not stated): band gap 2.4 eV."], "structure": {"cell": {"a": 7.483, "b": 7.516, "c": 7.552}, "sites": [["Cu", "1a", 0, 0, 0], ["Cu", "1b", 0.5, 0, 0], ["Cu", "1c", 0, 0, 0.5], ["Cu", "1f", 0.5, 0.5, 0], ["Ta", "8A", 0.2522, 0.255, 0.2535], ["O", "4u", 0, 0.1876, 0.1817], ["O", "4v", 0.5, 0.2874, 0.3104], ["O", "4w", 0.3118, 0, 0.1828], ["O", "4x", 0.1948, 0.5, 0.2932], ["O", "4y", 0.3131, 0.3164, 0], ["O", "4z", 0.1873, 0.1811, 0.5]], "relaxed_in": "r²SCAN", "before_relaxation": {"source": "a calculated one from the Open Quantum Materials Database", "space_group": "Pmmm", "cell": {"a": 7.482, "b": 7.515, "c": 7.538}, "sites": [["Cu", "1a", 0, 0, 0], ["Cu", "1b", 0.5, 0, 0], ["Cu", "1c", 0, 0, 0.5], ["Cu", "1f", 0.5, 0.5, 0], ["Ta", "8A", 0.2518, 0.2558, 0.254], ["O", "4u", 0, 0.1875, 0.1809], ["O", "4v", 0.5, 0.2932, 0.313], ["O", "4w", 0.3135, 0, 0.1835], ["O", "4x", 0.189, 0.5, 0.2968], ["O", "4y", 0.3128, 0.3178, 0], ["O", "4z", 0.1876, 0.179, 0.5]]}}, "notes_on_the_results": {"notes": ["Through their 8 O, Cu1 and Cu2 each share edges with 4 Cu and 8 Ta. Through their 8 O, Cu3 and Cu4 each share edges with 2 Cu and 8 Ta. Through its 6 O, Ta shares edges with 4 Cu, and corners with 6 Ta (Ta–O–Ta 137 to 150°).", "Another structure of this formula, one from the Materials Project in space group Pmmm too, lies 4 meV per atom above the crystal, which counts as a tie, and has nearly the same volume.", "The relaxed crystal is itself among the listed phases, one from OQMD.", "The magnetic order is undecided, since the lowest states are too close to rank with confidence. Its opposed Cu moments are equal, as in an antiferromagnet, and it counts as ferrimagnetic only because no symmetry relates their sites.", "The band gap runs from the top of the valence bands at the zone-boundary point k = (0.5, 0.5, 0.5) in the spin of the negative moments to the bottom of the conduction bands at the zone-boundary point k = (0, 0, 0.5) in the other. The least direct gap within one spin lies at the zone-boundary point k = (0, 0, 0.5). Here k is in the reciprocal axes of the conventional cell.", "Without a U, the gap in r²SCAN of a compound with moments on an open d shell can be several times too narrow."]}, "run_times": {"relaxation_and_ground_state": ["The learned potential PET-MAD, first guess at the structure, which DFT may not use (36 atoms): 12 s on 4 vCPUs (AMD EPYC).", "r²SCAN single point, 37 runs (spin-polarised): from 8 s (36 atoms, 36 k-points, light settings) to 4.4 min (72 atoms, 4×4×4 k-mesh) on 16 vCPUs (AMD EPYC), summing to 26 min.", "r²SCAN single point (36 atoms, 36 k-points, light settings): 19 s on 4 vCPUs (AMD EPYC).", "r²SCAN relaxation (36 atoms, 54 k-points, spin-polarised, 5 steps): 29 s on 16 vCPUs (AMD EPYC).", "r²SCAN single point with band energies, 3 runs (36 atoms, spin-polarised): from 19 s (3×3×3 k-mesh, bands at 15 k-points) to 61 s (128 k-points, bands at 35 k-points) on 16 vCPUs (AMD EPYC), summing to 2.0 min.", "r²SCAN+SOC single point with band energies (36 atoms, 3×3×3 k-mesh, bands at 15 k-points): 4.5 min on 16 vCPUs (AMD EPYC).", "Together these used 8.8 vCPU-hours."]}}